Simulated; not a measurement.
{"material": "amorphous Sn₆₉W₁₆Zn₁₅ oxide", "nominal_atomic_percent": {"O": 66.78, "Sn": 22.92, "W": 5.32, "Zn": 4.98}, "how_its_cells_were_made": "The learned potential PET-MAD-S 1.6 cooled 6 melts of about 100 atoms (starting temperature 3300 to 3600 K) at 73 to 79 K/ps, with its pressure corrected to DFT's, to 45% of their starting temperature, and then to 300 K in a few ps. VASP, in r²SCAN+rVV10 without spin, then relaxed each glass's atoms and volume at 0 K. Springs kept the hot anions from pairing. So fast a quench leaves more disorder than a real glass has, and the composition may really crystallise or unmix.", "cell": "Number 4 of 6. One cell's values scatter about the glass's.", "atoms_in_the_cell": {"O": 66, "Sn": 23, "W": 5, "Zn": 5}, "structure": {"method": "A learned potential's quench, last relaxed in r²SCAN+rVV10 by our DFT code.", "cubic_cell_side_angstrom": 10.969, "positions_angstrom": {"O": [[5.76, 3.15, 8.63], [0.86, 2.71, 3.93], [8.24, 0.13, 6.63], [1.55, 7.57, 0.95], [7.2, 2.07, 2.35], [3.62, 9.45, 2.08], [8.31, 10.59, 1.48], [8.97, 1.95, 4.42], [4.83, 0.38, 9.47], [9.04, 4.46, 5.12], [2.27, 5.2, 0.77], [8.17, 2.62, 7.6], [7.37, 0.35, 9.1], [5.9, 8.09, 3.59], [7.96, 10.6, 3.94], [9.46, 9.21, 5.35], [1.98, 7.89, 3.84], [6.4, 3.2, 4.66], [3.92, 6.91, 2.64], [0.84, 8.92, 6.26], [0.1, 7.53, 9.41], [2.45, 2.8, 1.46], [7.08, 5.04, 6.94], [6.5, 8.93, 6.3], [1.79, 0.3, 2.64], [9.22, 4.09, 1.96], [10.93, 6.41, 3.11], [6.01, 6.94, 0.9], [4.44, 3.84, 6.45], [10.51, 5.06, 10.58], [3.04, 2.74, 9.14], [5.63, 1.07, 6.57], [9.08, 7.34, 0.51], [1.61, 10.83, 8.22], [10.31, 2.02, 9.63], [10.91, 9.82, 0.37], [8.74, 7.3, 7.83], [8.62, 7.97, 3.02], [7.35, 5.52, 2.92], [2.2, 5.43, 8.56], [10.55, 0.92, 6.69], [5.31, 5.72, 4.55], [4.81, 6.31, 7.9], [2.46, 4.9, 3.9], [5.54, 10.96, 3.62], [4.97, 2.36, 0.52], [7.74, 6.85, 5.42], [4.92, 4.62, 2.27], [0.0, 9.22, 2.81], [0.08, 0.14, 4.53], [10.44, 6.65, 5.84], [4.12, 7.73, 5.86], [4.09, 10.14, 7.39], [2.75, 1.36, 6.4], [10.68, 1.93, 1.41], [9.61, 4.93, 7.95], [5.58, 8.55, 8.94], [5.91, 0.03, 0.88], [3.82, 2.26, 3.85], [3.08, 10.24, 4.87], [7.82, 2.86, 10.58], [2.48, 8.15, 9.27], [7.54, 5.69, 9.84], [4.55, 5.14, 10.17], [10.02, 10.03, 8.69], [2.34, 10.37, 10.82]], "Sn": [[3.26, 0.96, 8.37], [4.29, 0.83, 5.07], [1.36, 10.85, 6.12], [9.33, 6.5, 9.63], [8.05, 3.62, 3.54], [9.47, 9.0, 1.5], [4.17, 4.1, 4.37], [6.14, 10.26, 7.83], [6.21, 1.76, 10.13], [1.92, 6.23, 2.56], [1.58, 6.35, 10.18], [9.74, 3.21, 0.15], [0.07, 8.03, 4.46], [6.44, 3.0, 6.66], [3.88, 3.94, 0.64], [3.9, 4.4, 8.38], [9.26, 0.99, 8.32], [5.89, 6.61, 6.22], [3.83, 8.18, 7.85], [0.84, 9.54, 9.57], [1.65, 9.52, 1.61], [3.86, 8.59, 3.94], [7.62, 8.68, 4.6]], "W": [[1.2, 1.97, 2.43], [5.73, 6.35, 2.52], [9.36, 0.39, 5.17], [9.03, 5.69, 6.44], [6.86, 0.35, 2.38]], "Zn": [[5.91, 6.71, 9.84], [4.17, 10.43, 0.38], [9.93, 8.72, 7.26], [7.71, 4.05, 8.92], [9.26, 6.09, 2.1]]}}, "density": {"method": "The volume that VASP's r²SCAN+rVV10 gave after the learned potential's quench.", "known_error": "It was 4% from the measured density (root mean square) in 45 oxide glasses and dense films.", "g_per_cm3": 6.33}, "thermal_conductivity": {"method": "Calculated by the harmonic theory of Allen and Feldman, in r²SCAN+rVV10 without spin, by our plane-wave PAW DFT code. That relaxed the cell's atoms again at its volume, to 0.003 eV/Å, and found its force constants by perturbation theory, at 500 eV and Γ. They were interpolated to 4×4×4 wavevectors, with the long-ranged forces of the Born charges. A mode's diffusivity sums its couplings to the others by the heat flux, and we gave that sum's delta function a Gaussian's standard deviation of 1.1 meV, which is four spacings of the lower half of the modes. The modes have Bose–Einstein statistics, and the structure is frozen at every temperature. Anharmonicity, the long free paths of sound waves, any electrons' heat and a film's interfaces are left out.", "known_error": "It usually reads low, and it failed its check on films. For about 55 bulk oxide glasses at room temperature, it gave a median 0.8 of the measured value, and 0.65 to 1.1 for eight in ten. About a quarter of those were measured as diffusivities, which we multiplied by our own heat capacities. For 19 oxide and nitride films the median was 0.8 too, but that range was 0.5 to 1.6, and it predicted the changes between one laboratory's films no better than assuming none. In–Zn and In–Ga–Zn oxides read 0.45 to 0.75, and no oxide of Hf or Zr could be checked. Other temperatures are nearly unchecked, and the cold values can be much lower still, as Si₃N₄'s was at 100 K.", "at_300_k_w_per_m_k": 0.681, "along_x_y_and_z_at_300_k_w_per_m_k": [0.688, 0.682, 0.674], "by_temperature_w_per_m_k": {"100 K": 0.376, "150 K": 0.498, "200 K": 0.581, "250 K": 0.64, "300 K": 0.681, "400 K": 0.733, "500 K": 0.762, "600 K": 0.78}}, "dielectric_response": {"method": "Perturbation theory in r²SCAN+rVV10 by our DFT code, on a shifted 2×2×2 mesh, with the ions' part from the harmonic modes at Γ. One soft mode can dominate that part in a cell.", "known_error": "These weren't themselves checked against measurements. In 356 oxide cells both constants were a median 2% above those of a method in VASP, whose static constant erred by about 25% against measured oxides. That one was 1.6 to 1.8 times too high for five of nine films with much La or Zr, and only 0.4 to 0.6 of the four highest measured constants, those of Nb₂O₅, SrTa₂O₆, LaLuO₃ and a bismuth borate.", "electronic_dielectric_constant": 4.14, "static_dielectric_constant": 15.7, "mean_born_charges_e": {"O": -2.04, "Sn": 4.19, "W": 5.44, "Zn": 2.25}}, "run_times": ["r²SCAN+rVV10 relaxation, perturbation theory with a field and Allen–Feldman sums in our DFT code (99 atoms): 657 s on 16 vCPUs (AMD EPYC)."]}